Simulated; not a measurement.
{"formula": "Ag(C8H6ON4S)(PF6)", "space_group": "Cm", "property": "band gap", "method": {"name": "HSE06, without phonons or spin–orbit coupling, but for the values that name the coupling", "program": "dft", "known_error": "In our tests on 80 compounds of Cu or Ag, HSE06 missed the measured gap by 0.35 eV on average, and was usually too narrow."}, "notes": ["Coordinates of k are in the reciprocal axes of the conventional cell."], "structure": {"cell": {"a": 10.909, "b": 10.077, "c": 5.78, "beta": 112.08}, "sites": [["Ag", "2a", 0.0039, 0, 0.0064], ["C", "4b", 0.1437, 0.289, 0.1065], ["C", "4b", 0.1743, 0.177, 0.7881], ["C", "4b", 0.251, 0.368, 0.1247], ["C", "4b", 0.2838, 0.2548, 0.8152], ["P", "2a", 0.4256, 0, 0.4428], ["O", "2a", 0.9599, 0, 0.418], ["N", "4b", 0.1065, 0.1915, 0.9366], ["N", "4b", 0.3223, 0.3498, 0.9866], ["H", "4b", 0.0879, 0.3028, 0.2255], ["H", "4b", 0.1406, 0.1018, 0.645], ["H", "4b", 0.3422, 0.2385, 0.7019], ["S", "2a", 0.814, 0, 0.3579], ["F", "2a", 0.2691, 0, 0.3987], ["F", "2a", 0.3885, 0, 0.1462], ["F", "2a", 0.4623, 0, 0.7394], ["F", "2a", 0.5818, 0, 0.4892], ["F", "4b", 0.4262, 0.161, 0.4415]], "relaxed_in": "r²SCAN+rVV10", "starting_structure": "a measured one from the Crystallography Open Database"}, "values": {"band_gap_eV": 2.68, "gap_type": "direct", "valence_top_at": "zone-boundary point k = (0, 0, 0.5)", "conduction_bottom_at": "zone-boundary point k = (0, 0, 0.5)", "least_direct_gap_eV": 2.68, "band_gap_with_spin_orbit_eV": 2.66}, "ground_state": {"method": "r²SCAN+rVV10", "program": "dft", "energy_above_hull_meV_per_atom": 268, "band_gap_eV": 1.5, "magnetic_order": "none"}, "notes_on_the_results": {"notes": ["The gap with spin–orbit coupling is HSE06's, less the 0.02 eV that the coupling takes from the gap in r²SCAN on this structure.", "The remaining notes are on the crystal's structure and ground state.", "Its volume ends 7% smaller than in the measured structure from which it began. The calculation leaves out thermal and zero-point expansion."]}, "run_times": {"this_property": ["HSE06 single point with band energies (28 atoms, 75 k-points, bands at 5 k-points): 89 s on 16 vCPUs (AMD EPYC).", "r²SCAN single point (28 atoms, 36 k-points): 19 s on 4 vCPUs (AMD EPYC).", "r²SCAN single point (28 atoms, 144 k-points): 15 s on 16 vCPUs (AMD EPYC).", "r²SCAN single point with band energies, 3 runs (28 atoms, 36 k-points): from 10 s (bands at 18 k-points) to 17 s (bands at 88 k-points) on 16 vCPUs (AMD EPYC), summing to 38 s.", "r²SCAN+SOC single point with band energies (28 atoms, 36 k-points, with a search for the band edges over many further k-points): 61 s on 16 vCPUs (AMD EPYC).", "Together these used 55 vCPU-minutes.", "Of these, the runs added for a study of the band edges with spin–orbit coupling (methods run: r²SCAN, r²SCAN+SOC) used 32 vCPU-minutes.", "A calculation may also rest on runs that weren't added for it."]}}